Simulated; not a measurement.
{"material": "amorphous Hf₅₅Si₄₅ oxide", "family": "amorphous high-κ oxides", "design": {"base": "Hf", "second": "Si", "second_percent": 45, "third": null, "third_percent": 0, "fourth": null, "fourth_percent": 0, "nitrogen": 0}, "nominal_atomic_percent": {"Hf": 18.33, "O": 66.67, "Si": 15.0}, "method": "One cell of this glass, which learned potentials quenched from the melt and DFT then relaxed. One cell's values scatter about the glass's. Springs kept the hot anions from pairing. So fast a quench leaves more disorder than a real glass has, and the composition may really crystallise or unmix. VASP then calculated the cells in r²SCAN+rVV10 at one k-point, without spin. A cell counts as relaxed if no force is over 0.15 eV/Å. A learned potential proposes how the ions follow a strain or a field, and directions in which it slides are pinned. That can leave one cell's modulus a fifth too high. The moduli are Voigt's averages, an upper bound. Neighbours are counted within 1.32 times the cation's usual distance to its three nearest anions, and their means are over the cations. The mean bond length averages each kind of bond's median. The formation energy is from the elements' crystals and molecules, whose runs had their own cutoff and k-meshes, with no correction. The electrons' responses are plain r²SCAN's. The spectrum is of independent electrons on a finer mesh, with the empty bands raised by HSE06's shift. Tauc's line is fitted where α is 30,000 to 200,000 per cm, and no gap is given where it ends well below the cells' lowest transitions. The index is at 633 nm, from ε∞ in a finite field, with that spectrum's dispersion.", "check_against_measurements": {"summary": "Against measurements on dense films and bulk glasses of oxides and oxynitrides, this method's mean error, and its root-mean-square error in a change, were: density 1% low and 5% (45 cases); Young's modulus 18% low and 21% (29 cases); index 1% high and 3% (34 cases); dielectric constant κ 3% low and 37% (76 cases); Tauc gap 13% low and 23% (31 cases, and 1 with no value). Over amorphous materials of all sorts, they were 1% high and 2% for 50 bond lengths, and 1% high and 13% for 53 coordination numbers. No formation energy or thermal conductivity was compared.", "properties": {"density": {"bar": "met", "least_change_taken_as_resolved": "12%"}, "Young's modulus": {"bar": "missed, with an error in a change of 21% (23% among films), against a bar of 11% and 64% for predicting no change", "least_change_taken_as_resolved": "26%"}, "refractive index": {"bar": "missed, with an error in a change of 4.1% among films, against a bar of 3.5% and 19% for predicting no change", "least_change_taken_as_resolved": "7%"}, "dielectric constant κ": {"bar": "missed, with an error in a change of 37% (45% among films), against a bar of 15% and 90% for predicting no change", "least_change_taken_as_resolved": "57%"}, "Tauc gap": {"bar": "missed, with an error in a change of 23%, against a bar of 9% and 39% for predicting no change", "least_change_taken_as_resolved": "26%"}, "mean bond length": {"bar": "missed, with an error in a change of 2.7% among films, against a bar of 2% and 22% for predicting no change", "least_change_taken_as_resolved": "4%"}, "mean coordination number": {"bar": "missed, with an error in a change of 13% (15% among films), against a bar of 10% and 69% for predicting no change", "least_change_taken_as_resolved": "17%"}}}, "atoms_in_the_cell": {"Hf": 19, "O": 68, "Si": 15}, "density_g_per_cm3": 5.899, "youngs_modulus_gpa": 100.012, "mean_coordination": 5.088, "mean_bond_length_angstrom": 1.921, "formation_energy_ev_per_atom": -3.356, "bulk_modulus_gpa": 69.952, "shear_modulus_gpa": 39.634, "failures": [], "structure_from_the_learned_potential": {"cubic_cell_side_angstrom": 11.159, "positions_angstrom": {"Hf": [[1.981, 8.349, 1.308], [1.835, 7.036, 8.918], [9.356, 8.941, 10.769], [10.543, 7.207, 6.703], [10.786, 2.364, 4.406], [6.813, 9.97, 9.137], [2.248, 0.392, 2.298], [5.86, 10.379, 1.243], [8.027, 3.512, 1.643], [8.844, 0.076, 2.955], [1.97, 3.667, 2.485], [8.632, 5.336, 9.337], [2.521, 1.032, 6.081], [5.818, 10.966, 5.522], [7.036, 7.247, 0.809], [5.277, 1.811, 3.121], [6.875, 5.389, 3.811], [0.478, 9.944, 4.672], [10.622, 10.214, 7.883]], "O": [[2.746, 7.202, 10.897], [5.366, 7.508, 10.895], [10.727, 6.645, 2.732], [3.24, 1.896, 7.716], [4.423, 1.245, 4.877], [7.2, 5.521, 1.606], [7.48, 10.12, 4.068], [6.865, 4.233, 5.419], [0.394, 3.004, 10.295], [6.743, 4.939, 9.441], [1.016, 1.955, 2.876], [10.147, 9.132, 6.243], [1.38, 6.351, 6.969], [6.885, 0.676, 2.05], [2.911, 8.284, 7.195], [0.786, 5.562, 9.672], [0.182, 4.246, 3.541], [10.739, 10.44, 10.043], [5.055, 2.848, 9.412], [8.728, 8.129, 1.604], [7.439, 7.318, 4.213], [9.159, 2.895, 5.367], [9.307, 4.181, 0.113], [3.052, 4.726, 3.683], [5.167, 6.208, 3.282], [5.375, 8.966, 8.179], [10.291, 0.373, 4.351], [9.626, 1.563, 10.858], [1.746, 4.531, 0.76], [6.187, 8.655, 2.28], [1.02, 10.806, 6.682], [2.808, 7.154, 2.587], [7.356, 2.351, 7.189], [10.138, 9.238, 3.369], [7.035, 10.903, 7.111], [9.145, 2.04, 2.601], [4.4, 11.126, 2.351], [11.112, 8.289, 0.862], [0.857, 0.57, 0.803], [6.382, 3.462, 2.922], [9.205, 6.38, 7.817], [7.347, 9.44, 11.088], [6.932, 1.513, 4.746], [1.447, 9.652, 2.702], [0.263, 8.271, 8.485], [3.041, 9.895, 9.05], [2.675, 3.717, 9.539], [9.558, 10.629, 1.095], [8.843, 4.795, 3.246], [3.483, 6.758, 5.164], [1.131, 2.35, 5.652], [5.131, 10.629, 10.504], [5.42, 9.119, 4.85], [10.162, 6.026, 5.188], [8.524, 7.03, 10.53], [3.147, 1.162, 10.235], [9.481, 0.664, 7.645], [4.665, 5.013, 10.975], [3.771, 6.415, 8.854], [6.661, 3.142, 0.246], [4.065, 10.635, 6.669], [7.377, 0.703, 9.335], [1.164, 8.095, 5.173], [8.718, 9.314, 8.876], [9.373, 3.52, 8.876], [2.885, 10.041, 0.52], [3.488, 2.298, 2.271], [2.058, 0.06, 4.331]], "Si": [[5.785, 3.964, 10.33], [6.66, 8.679, 3.905], [10.185, 8.077, 2.262], [3.923, 9.436, 7.733], [7.578, 2.8, 5.639], [7.921, 1.002, 7.847], [4.219, 6.482, 10.398], [3.497, 10.754, 10.345], [10.607, 0.345, 0.141], [3.624, 6.222, 3.633], [3.527, 2.4, 9.189], [2.295, 7.34, 6.014], [9.954, 3.026, 10.277], [10.255, 5.44, 3.718], [1.416, 4.237, 10.372]]}}, "structure_relaxed_by_dft": {"cubic_cell_side_angstrom": 11.132, "positions_angstrom": {"Hf": [[1.968, 8.34, 1.315], [1.82, 7.028, 8.899], [9.339, 8.911, 10.739], [10.519, 7.198, 6.68], [10.769, 2.362, 4.406], [6.801, 9.943, 9.108], [2.26, 0.393, 2.304], [5.866, 10.352, 1.22], [8.041, 3.486, 1.628], [8.831, 0.071, 2.973], [1.968, 3.648, 2.467], [8.604, 5.324, 9.315], [2.532, 1.028, 6.06], [5.813, 10.934, 5.507], [7.016, 7.221, 0.808], [5.282, 1.804, 3.1], [6.878, 5.374, 3.787], [0.477, 9.928, 4.676], [10.599, 10.205, 7.869]], "O": [[2.713, 7.182, 10.881], [5.332, 7.521, 10.889], [10.709, 6.635, 2.723], [3.251, 1.875, 7.698], [4.426, 1.254, 4.863], [7.205, 5.495, 1.597], [7.453, 10.095, 4.076], [6.832, 4.222, 5.391], [0.377, 2.973, 10.197], [6.704, 4.976, 9.439], [1.022, 1.938, 2.883], [10.116, 9.126, 6.234], [1.367, 6.318, 6.961], [6.888, 0.675, 2.036], [2.889, 8.259, 7.173], [0.745, 5.553, 9.634], [0.209, 4.241, 3.541], [10.712, 10.429, 10.02], [5.041, 2.854, 9.402], [8.697, 8.116, 1.602], [7.45, 7.299, 4.195], [9.137, 2.899, 5.362], [9.306, 4.187, 0.091], [3.069, 4.704, 3.652], [5.174, 6.205, 3.253], [5.362, 8.927, 8.164], [10.272, 0.373, 4.371], [9.583, 1.565, 10.868], [1.702, 4.496, 0.739], [6.18, 8.64, 2.273], [1.035, 10.781, 6.674], [2.805, 7.148, 2.588], [7.306, 2.349, 7.166], [10.099, 9.218, 3.38], [7.019, 10.882, 7.102], [9.166, 2.029, 2.611], [4.407, 11.097, 2.339], [11.08, 8.273, 0.854], [0.865, 0.577, 0.803], [6.4, 3.444, 2.905], [9.183, 6.365, 7.798], [7.331, 9.413, 11.059], [6.933, 1.495, 4.723], [1.407, 9.632, 2.7], [0.249, 8.263, 8.476], [3.025, 9.864, 9.028], [2.66, 3.727, 9.496], [9.541, 10.598, 1.113], [8.84, 4.77, 3.221], [3.474, 6.725, 5.152], [1.146, 2.349, 5.646], [5.117, 10.612, 10.465], [5.397, 9.075, 4.847], [10.133, 6.007, 5.177], [8.507, 7.008, 10.51], [3.129, 1.168, 10.214], [9.46, 0.684, 7.639], [4.641, 5.014, 10.982], [3.759, 6.415, 8.839], [6.651, 3.145, 0.246], [4.064, 10.603, 6.648], [7.355, 0.708, 9.33], [1.138, 8.062, 5.172], [8.707, 9.293, 8.846], [9.283, 3.477, 8.838], [2.878, 10.014, 0.523], [3.483, 2.283, 2.251], [2.085, 0.037, 4.323]], "Si": [[5.761, 3.973, 10.319], [6.641, 8.649, 3.9], [10.153, 8.066, 2.26], [3.911, 9.4, 7.71], [7.554, 2.793, 5.617], [7.897, 1.021, 7.843], [4.196, 6.481, 10.387], [3.485, 10.734, 10.319], [10.581, 0.346, 0.157], [3.629, 6.206, 3.617], [3.516, 2.405, 9.166], [2.281, 7.301, 5.998], [9.91, 3.003, 10.226], [10.243, 5.425, 3.706], [1.382, 4.219, 10.317]]}}, "run_times": ["melt and quench on the learned potential PET-MAD-S 1.6 (with VASP's single points, to correct its pressure), 6 runs (99 to 102 atoms): 4,412 to 6,954 s each on 4 vCPUs (AMD EPYC, Intel Xeon).", "r²SCAN+rVV10 relaxation in VASP, 6 runs (99 to 102 atoms): 253 to 1,732 s each on 16 vCPUs (AMD EPYC, Intel Xeon).", "r²SCAN response to a field in VASP, 4 runs (99 to 102 atoms): 686 to 1,959 s each on 16 vCPUs (AMD EPYC, Intel Xeon).", "r²SCAN+rVV10 force constants in VASP, 4 runs (99 to 102 atoms): 441 to 911 s each on 16 vCPUs (AMD EPYC, Intel Xeon).", "r²SCAN+rVV10 elastic constants in VASP, 6 runs (99 to 102 atoms): 911 to 1,372 s each on 16 vCPUs (AMD EPYC, Intel Xeon).", "HSE06 levels in VASP, 4 runs (99 to 102 atoms): 198 to 270 s each on 16 vCPUs (AMD EPYC, Intel Xeon).", "r²SCAN optical spectrum in VASP, 4 runs (99 to 102 atoms): 440 to 995 s each on 16 vCPUs (AMD EPYC)."]}